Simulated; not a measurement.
{"material": "amorphous Zn₄₈Mg₃₀In₁₂Ga₁₀ oxide", "nominal_atomic_percent": {"Ga": 4.74, "In": 5.69, "Mg": 14.22, "O": 52.61, "Zn": 22.75}, "how_its_cells_were_made": "The learned potential PET-MAD-S 1.6 cooled 6 melts of about 98 atoms (starting temperature 2500 to 2900 K) at 54 to 520 K/ps, with its pressure corrected to DFT's, to 45% of their starting temperature, and then to 300 K in a few ps. VASP, in r²SCAN+rVV10 without spin, then relaxed each glass's atoms and volume at 0 K. Springs kept the hot anions from pairing. So fast a quench leaves more disorder than a real glass has, and the composition may really crystallise or unmix.", "cell": "Number 6 of 6. One cell's values scatter about the glass's.", "atoms_in_the_cell": {"Ga": 5, "In": 7, "Mg": 14, "O": 55, "Zn": 23}, "structure": {"method": "A learned potential's quench, last relaxed in r²SCAN+rVV10 by our DFT code.", "cubic_cell_side_angstrom": 10.817, "positions_angstrom": {"Ga": [[3.33, 8.71, 10.77], [3.58, 1.78, 3.84], [2.52, 7.36, 5.06], [10.15, 4.72, 1.87], [1.3, 2.61, 5.01]], "In": [[10.14, 2.01, 1.13], [5.15, 6.2, 1.91], [7.72, 2.33, 8.53], [7.81, 5.18, 0.07], [2.96, 4.66, 7.31], [8.79, 2.89, 4.67], [2.29, 2.41, 9.52]], "Mg": [[3.73, 7.75, 8.04], [1.81, 10.25, 5.92], [1.0, 7.89, 7.99], [4.37, 0.78, 0.87], [8.42, 7.68, 1.81], [0.28, 7.28, 0.04], [7.07, 8.41, 4.26], [5.9, 10.33, 8.76], [10.53, 4.49, 9.53], [6.36, 0.57, 3.62], [10.38, 1.86, 7.43], [5.82, 5.2, 8.0], [2.81, 3.42, 1.66], [0.23, 5.74, 5.72]], "O": [[9.56, 3.5, 8.17], [9.3, 4.95, 5.22], [0.97, 6.82, 4.16], [9.6, 6.22, 9.96], [7.1, 3.8, 3.86], [2.67, 10.45, 0.03], [6.1, 4.4, 1.01], [3.03, 9.12, 4.83], [8.85, 7.87, 3.8], [6.33, 6.66, 3.69], [1.65, 4.45, 9.17], [10.27, 7.17, 6.99], [8.77, 0.68, 7.69], [10.66, 0.27, 2.3], [6.35, 1.16, 9.73], [9.17, 0.66, 10.64], [10.67, 8.98, 9.35], [8.68, 5.75, 2.03], [10.51, 1.82, 5.46], [1.41, 4.16, 5.97], [4.24, 3.29, 3.01], [6.78, 4.05, 9.28], [4.8, 8.9, 9.6], [1.84, 2.47, 3.28], [3.46, 0.34, 2.58], [7.42, 3.0, 6.52], [8.14, 0.8, 4.43], [10.39, 8.28, 1.5], [3.38, 5.31, 1.21], [6.77, 6.93, 0.68], [3.84, 2.48, 0.13], [7.48, 6.22, 7.68], [6.12, 1.22, 1.8], [9.5, 3.79, 0.26], [2.26, 6.72, 6.79], [5.17, 1.59, 4.87], [4.0, 8.12, 1.55], [5.04, 7.76, 6.52], [2.12, 7.53, 9.93], [5.57, 0.01, 6.96], [7.75, 9.07, 5.99], [2.3, 9.34, 7.64], [7.53, 8.97, 8.88], [3.59, 6.44, 3.86], [1.32, 2.27, 0.63], [0.13, 9.6, 4.99], [0.99, 1.17, 8.5], [4.92, 4.75, 6.27], [3.75, 2.77, 8.0], [9.95, 3.2, 2.88], [5.66, 9.64, 3.95], [0.76, 5.66, 1.3], [4.15, 5.87, 8.74], [2.58, 1.25, 5.53], [7.71, 9.46, 1.11]], "Zn": [[8.51, 4.72, 6.99], [8.99, 7.29, 8.51], [6.56, 8.52, 10.57], [2.14, 6.1, 2.57], [4.8, 9.55, 5.72], [5.85, 3.37, 5.31], [9.71, 9.94, 0.95], [10.76, 8.28, 3.38], [9.19, 10.16, 9.0], [3.96, 9.29, 3.06], [2.89, 5.65, 10.21], [5.41, 3.23, 10.34], [6.8, 8.0, 7.26], [1.7, 0.62, 1.79], [7.52, 0.19, 6.23], [4.27, 1.49, 6.7], [6.04, 3.12, 2.4], [5.09, 6.25, 5.12], [7.33, 0.49, 0.52], [1.47, 10.27, 9.19], [10.02, 0.26, 4.18], [8.02, 5.64, 3.87], [9.53, 8.41, 5.7]]}}, "density": {"method": "The volume that VASP's r²SCAN+rVV10 gave after the learned potential's quench.", "known_error": "It was 4% from the measured density (root mean square) in 45 oxide glasses and dense films.", "g_per_cm3": 5.08}, "thermal_conductivity": {"method": "Calculated by the harmonic theory of Allen and Feldman, in r²SCAN+rVV10 without spin, by our plane-wave PAW DFT code. That relaxed the cell's atoms again at its volume, to 0.003 eV/Å, and found its force constants by perturbation theory, at 500 eV and Γ. They were interpolated to 4×4×4 wavevectors, with the long-ranged forces of the Born charges. A mode's diffusivity sums its couplings to the others by the heat flux, and we gave that sum's delta function a Gaussian's standard deviation of 1 meV, which is four spacings of the lower half of the modes. The modes have Bose–Einstein statistics, and the structure is frozen at every temperature. Anharmonicity, the long free paths of sound waves, any electrons' heat and a film's interfaces are left out.", "known_error": "It usually reads low, and it failed its check on films. For about 55 bulk oxide glasses at room temperature, it gave a median 0.8 of the measured value, and 0.65 to 1.1 for eight in ten. About a quarter of those were measured as diffusivities, which we multiplied by our own heat capacities. For 19 oxide and nitride films the median was 0.8 too, but that range was 0.5 to 1.6, and it predicted the changes between one laboratory's films no better than assuming none. In–Zn and In–Ga–Zn oxides read 0.45 to 0.75, and no oxide of Hf or Zr could be checked. Other temperatures are nearly unchecked, and the cold values can be much lower still, as Si₃N₄'s was at 100 K.", "at_300_k_w_per_m_k": 0.815, "along_x_y_and_z_at_300_k_w_per_m_k": [0.821, 0.806, 0.819], "by_temperature_w_per_m_k": {"100 K": 0.451, "150 K": 0.597, "200 K": 0.698, "250 K": 0.768, "300 K": 0.815, "400 K": 0.873, "500 K": 0.904, "600 K": 0.922}}, "dielectric_response": {"method": "Perturbation theory in r²SCAN+rVV10 by our DFT code, on a shifted 2×2×2 mesh, with the ions' part from the harmonic modes at Γ. One soft mode can dominate that part in a cell.", "known_error": "These weren't themselves checked against measurements. In 356 oxide cells both constants were a median 2% above those of a method in VASP, whose static constant erred by about 25% against measured oxides. That one was 1.6 to 1.8 times too high for five of nine films with much La or Zr, and only 0.4 to 0.6 of the four highest measured constants, those of Nb₂O₅, SrTa₂O₆, LaLuO₃ and a bismuth borate.", "electronic_dielectric_constant": 3.81, "static_dielectric_constant": 11.8, "mean_born_charges_e": {"Ga": 2.7, "In": 3.14, "Mg": 2.02, "O": -2.01, "Zn": 2.03}}, "notes_on_the_results": {"remarks": ["1 of the 6 melts showed Bragg peaks at first, and ended amorphous only when cooled again, faster."]}, "run_times": ["r²SCAN+rVV10 relaxation, perturbation theory with a field and Allen–Feldman sums in our DFT code (104 atoms): 687 s on 16 vCPUs (AMD EPYC)."]}